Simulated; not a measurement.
{"material": "I4₁/amd Mo₂N(100) on P6₃/mmc Hf₂S(0001)", "family": "joints between two conductors", "design": {"substrate": "Hf2S", "film": "Mo2N", "fit": 1}, "method": "One abrupt interface between two stoichiometric slabs in vacuum, at 0 K, with the film strained to the substrate. Indices are on the axes of each space group's standard setting. Each crystal was relaxed beforehand in r²SCAN+rVV10 in VASP. The learned potential PET-MAD ranked its faces and endings, and with D3 chose the arrangement, and but for magnetic metals and some other magnets set the film's thinning and inner displacements and each slab's far face, which DFT holds as they are. r²SCAN+rVV10 in our DFT code (PAW, 480 eV, dipole correction) relaxed up to 6 Å on each side of the interface, and the same atoms of each slab alone, for up to three pairs of endings. The values are those of the pair with the highest work of separation less the cost of its two cuts, which is the potential's less what the bare slabs gain in DFT.", "check_against_measurements": {"summary": "The works were compared with published values for 30 pairs. The 6 pairs of solid elements, whose values rest on estimated surface energies, were 0.27 J/m² off (root mean square), but the 24 of a metal on a carbide, nitride or boride, mostly measured as liquid drops and then raised by 28% (the median by which the solid metals' calculated surface energies exceed their liquids' measured surface tensions), were 1.3 J/m² too high on average, and their differences hardly beat predicting none (1.15 against 1.26 J/m²). The work functions of 41 faces, nearly all of elements, were 0.31 eV off, and 0.11 eV too low on average. Works between other compounds, and the distance, are unchecked. About a fifth of the library was added after this comparison: most of its magnets, ordered alloys and semimetals, every crystal of over 24 atoms, and those with Pr, Nd or a noble gas.", "properties": {"work of separation": {"bar": "missed, with an error in a change of 1.18 J/m², against a bar of 0.45 and 1.44 for predicting no change", "least_change_taken_as_resolved": "1.45 J/m²"}, "contact potential": {"bar": "missed, with an error in a change of 0.41 eV, against a bar of 0.30 and 0.82 for predicting no change", "least_change_taken_as_resolved": "0.45 eV"}}}, "warnings": ["Nothing tests how far the two crystals would react in time, or whether this interface could be grown. Other faces, endings or oxygen contents can give very different values."], "caution": "Some of these results are doubtful; see the notes after them.", "substrate": {"formula": "Hf2S", "space_group": "P6_3/mmc", "lattice_lengths_A": [3.366, 3.366, 11.71], "face": "(0001)", "cells_in_the_ending": 1, "outer_planes_before_relaxing": "Hf, Hf at 2.3 Å", "on_the_relaxed_bare_face": "each element's outermost atom lies at a depth of 0.0 Å for Hf and 4.1 Å for S", "bare_work_function_eV": 4.49}, "film": {"formula": "Mo2N", "space_group": "I4_1/amd", "lattice_lengths_A": [4.255, 4.255, 7.913], "face": "(100)", "cells_in_the_ending": 1, "outer_planes_before_relaxing": "Mo₄N₂, Mo₄N₂ at 2.1 Å", "on_the_relaxed_bare_face": "each element's outermost atom lies at a depth of 0.0 Å for N and 0.2 Å for Mo", "note": "The lattice lengths are the unstrained crystal's, and the bare levels the strained film's.", "bare_work_function_eV": 4.04}, "fit": "2 cells of Mo₂N(100) on 7 of Hf₂S(0001), with [011] along [5-4-10], in 68.7 Å² and 114 atoms; the film is strained by +4.6% and −2.5% in the plane and +0.0% along its normal", "values": {"work_of_separation_J_per_m2": 4.77, "shortest_distance_across_A": 2.11, "contact_potential_eV": -0.45}, "standard_errors": {}, "definitions": {"work_of_separation_J_per_m2": "The energy to part the interface into two relaxed slabs, with the film still strained.", "shortest_distance_across_A": "The shortest distance between an atom of the substrate and one of the film.", "contact_potential_eV": "The film's work function less the substrate's, on the bare faces that join."}, "search": ["the learned potential PET-MAD, with D3's dispersion, relaxed 32 placings of 2 pairs of endings, and has a work of separation of 4.73 J/m² for this one", "Hf₂S ends, before relaxing and in one cell of its face, in Hf, Hf at 2.3 Å", "Mo₂N ends, before relaxing and in one cell of its face, in Mo₄N₂, Mo₄N₂ at 2.1 Å"], "other_endings": [], "bonding": "shortest distance across 2.11 Å (N–Hf, the film's atom first); contacts within 1.17 times their covalent radii and 0.7 Å of both atoms' shortest: N–Hf 8.7 per nm² at 2.11–2.44 Å, Mo–Hf 11.6 per nm² at 2.76–3.44 Å", "structure": {"cell_A": [[-1.683, 8.744, 0.0], [-6.732, -5.83, 0.0], [0.0, 0.0, 36.0]], "symbols": "S Hf Hf S Hf Hf S Hf Hf S Hf Hf S Hf Hf S Hf Hf S Hf Hf S Hf Hf S Hf Hf S Hf Hf S Hf Hf S Hf Hf S Hf Hf S Hf Hf Mo Mo Mo Mo N N Mo Mo Mo Mo N N Mo Mo Mo Mo N N Mo Mo Mo Mo N N Mo Mo Mo Mo N N Mo Mo Mo Mo N N Mo Mo Mo Mo N N Mo Mo Mo Mo N N Mo Mo Mo Mo N N Mo Mo Mo Mo N N Mo Mo Mo Mo N N Mo Mo Mo Mo N N", "substrate_atoms": 42, "positions_from_the_learned_potential_A": [[-5.05, -2.92, 6.51], [-5.05, -0.97, 8.04], [-3.37, -1.94, 10.45], [-5.04, -2.92, 12.23], [-3.32, -1.95, 13.98], [-5.03, -0.97, 16.39], [-6.73, -0.0, 6.51], [-6.73, 1.94, 8.04], [-5.05, 0.97, 10.45], [-6.72, -0.01, 12.22], [-5.03, 0.97, 13.96], [-6.64, 1.91, 16.38], [-3.37, -0.0, 6.51], [-3.36, 1.94, 8.04], [-1.68, 0.97, 10.45], [-3.36, -0.0, 12.22], [-1.71, 0.98, 13.99], [-3.4, 2.07, 16.43], [-5.05, 2.91, 6.51], [-5.05, 4.86, 8.04], [-3.37, 3.89, 10.45], [-5.06, 2.92, 12.23], [-3.39, 3.9, 13.97], [-5.23, 4.87, 16.38], [-1.68, 8.74, 6.51], [-6.73, -3.89, 8.04], [-6.73, 3.89, 10.45], [-0.01, 0.0, 12.22], [-6.79, 3.89, 13.97], [-6.87, -3.82, 16.47], [-1.68, 2.91, 6.51], [-1.68, 4.86, 8.04], [-6.73, -1.94, 10.45], [-1.69, 2.92, 12.23], [-6.71, -1.96, 13.96], [-1.61, 4.91, 16.38], [-3.37, 5.83, 6.51], [-1.68, -0.97, 8.04], [-1.68, 6.8, 10.45], [-3.36, 5.83, 12.22], [-1.66, 6.79, 13.94], [-1.46, -0.96, 16.4], [-2.56, 7.78, 29.22], [-3.01, 4.87, 29.22], [-3.97, -0.81, 29.11], [-3.29, 1.8, 29.11], [-6.06, -5.21, 29.49], [-4.57, 3.28, 29.49], [-5.27, 0.68, 27.1], [-2.0, 0.3, 27.1], [-1.38, 6.42, 27.26], [-7.58, 3.31, 27.27], [-3.38, 1.92, 27.14], [-0.52, 1.99, 27.14], [-2.67, 7.89, 25.02], [-2.91, 4.78, 25.03], [-3.9, -0.82, 25.03], [-3.36, 1.82, 25.03], [-7.65, 3.4, 25.1], [-4.69, 3.4, 25.1], [-5.21, 0.6, 22.96], [-2.05, 0.4, 22.95], [-1.37, 6.46, 22.97], [-7.57, 3.28, 22.96], [-3.47, 1.92, 22.9], [-0.45, 1.97, 22.9], [-1.01, -0.81, 20.87], [-2.91, 4.74, 20.84], [-3.91, -0.88, 20.71], [-3.31, 1.87, 20.79], [-7.58, 3.44, 20.83], [-4.73, 3.36, 20.84], [-5.21, 0.6, 18.75], [-2.08, 0.46, 18.76], [-1.32, 6.38, 18.82], [-7.49, 3.24, 18.73], [-3.49, 1.98, 18.62], [-7.1, -3.88, 18.65], [-5.93, 4.86, 29.22], [-6.38, 1.96, 29.22], [-0.6, 2.11, 29.11], [-6.66, -1.12, 29.11], [-2.7, -2.29, 29.49], [-1.2, 6.19, 29.49], [-1.9, 3.6, 27.1], [-5.36, -2.61, 27.1], [-4.74, 3.5, 27.26], [-4.21, 6.23, 27.27], [-6.75, -0.99, 27.14], [-3.88, -0.92, 27.14], [-6.03, 4.97, 25.02], [-6.27, 1.86, 25.03], [-0.54, 2.09, 25.03], [-6.72, -1.09, 25.03], [-4.28, 6.32, 25.1], [-1.33, 6.32, 25.1], [-1.83, 3.52, 22.94], [-5.41, -2.52, 22.97], [-4.73, 3.55, 22.96], [-4.21, 6.2, 22.96], [-6.83, -1.0, 22.87], [-3.83, -0.95, 22.87], [-4.34, -3.74, 20.84], [-6.28, 1.82, 20.87], [-0.55, 2.05, 20.78], [-6.73, -1.05, 20.73], [-4.21, 6.35, 20.83], [-1.4, 6.3, 20.87], [-1.82, 3.39, 18.79], [-5.44, -2.48, 18.84], [-4.86, 3.52, 18.75], [-4.14, 6.24, 18.72], [-6.67, 0.02, 17.4], [-3.86, -0.99, 18.5]], "relaxed_positions_A": [[-5.05, -2.92, 6.51], [-5.05, -0.97, 8.04], [-3.37, -1.94, 10.45], [-5.03, -2.91, 12.21], [-3.33, -1.94, 13.97], [-5.05, -0.97, 16.44], [-6.73, -0.0, 6.51], [-6.73, 1.94, 8.04], [-5.05, 0.97, 10.45], [-6.72, -0.01, 12.2], [-5.03, 0.97, 13.94], [-6.63, 1.94, 16.36], [-3.37, -0.0, 6.51], [-3.36, 1.94, 8.04], [-1.68, 0.97, 10.45], [-3.36, -0.01, 12.21], [-1.69, 0.98, 13.96], [-3.41, 2.06, 16.42], [-5.05, 2.91, 6.51], [-5.05, 4.86, 8.04], [-3.37, 3.89, 10.45], [-5.06, 2.92, 12.2], [-3.4, 3.88, 13.94], [-5.23, 4.85, 16.37], [-1.68, 8.74, 6.51], [-6.73, -3.89, 8.04], [-6.73, 3.89, 10.45], [-0.01, 0.01, 12.19], [-6.79, 3.89, 13.94], [-6.85, -3.78, 16.46], [-1.68, 2.91, 6.51], [-1.68, 4.86, 8.04], [-6.73, -1.94, 10.45], [-1.68, 2.92, 12.21], [-6.71, -1.96, 13.95], [-1.64, 4.9, 16.34], [-3.37, 5.83, 6.51], [-1.68, -0.97, 8.04], [-1.68, 6.8, 10.45], [-3.36, 5.83, 12.2], [-1.66, 6.81, 13.91], [-1.44, -0.94, 16.37], [-2.6, 7.78, 29.23], [-3.05, 4.88, 29.23], [-4.01, -0.8, 29.12], [-3.33, 1.8, 29.12], [-6.1, -5.2, 29.5], [-4.61, 3.28, 29.5], [-5.3, 0.69, 27.11], [-2.03, 0.31, 27.11], [-1.41, 6.42, 27.27], [-7.61, 3.32, 27.27], [-3.42, 1.93, 27.15], [-0.55, 2.0, 27.15], [-2.7, 7.89, 25.03], [-2.94, 4.78, 25.03], [-3.94, -0.82, 25.04], [-3.39, 1.83, 25.04], [-7.68, 3.41, 25.11], [-4.73, 3.41, 25.11], [-5.23, 0.6, 22.94], [-2.1, 0.38, 22.94], [-1.41, 6.44, 22.97], [-7.58, 3.31, 22.96], [-3.42, 1.97, 22.92], [-0.56, 1.91, 22.92], [-1.06, -0.84, 20.87], [-2.94, 4.77, 20.79], [-3.97, -0.85, 20.75], [-3.35, 1.86, 20.78], [-7.7, 3.38, 20.82], [-4.69, 3.41, 20.83], [-5.24, 0.64, 18.75], [-2.13, 0.39, 18.74], [-1.35, 6.42, 18.78], [-7.52, 3.28, 18.74], [-3.44, 1.97, 18.62], [-7.17, -3.88, 18.65], [-5.97, 4.87, 29.23], [-6.41, 1.96, 29.23], [-0.64, 2.12, 29.12], [-6.69, -1.11, 29.12], [-2.73, -2.29, 29.5], [-1.24, 6.2, 29.5], [-1.94, 3.61, 27.11], [-5.4, -2.6, 27.11], [-4.78, 3.51, 27.27], [-4.25, 6.23, 27.27], [-6.78, -0.99, 27.15], [-3.92, -0.92, 27.15], [-6.07, 4.98, 25.03], [-6.31, 1.87, 25.03], [-0.57, 2.1, 25.04], [-6.76, -1.08, 25.04], [-4.32, 6.33, 25.11], [-1.36, 6.32, 25.11], [-1.85, 3.53, 22.94], [-5.47, -2.53, 22.93], [-4.79, 3.5, 22.96], [-4.24, 6.22, 22.94], [-6.8, -0.93, 22.91], [-3.93, -1.0, 22.91], [-4.37, -3.77, 20.86], [-6.29, 1.84, 20.85], [-0.58, 2.07, 20.78], [-6.77, -1.05, 20.78], [-4.33, 6.32, 20.79], [-1.37, 6.35, 20.82], [-1.83, 3.45, 18.8], [-5.46, -2.51, 18.87], [-4.86, 3.47, 18.73], [-4.14, 6.24, 18.62], [-6.72, 0.07, 17.33], [-3.94, -1.02, 18.61]], "largest_force_eV_per_A": 0.068}, "notes_on_the_results": {"warnings": ["The joined cell has rearranged, moving an atom of N in Mo₂N by 1.7 Å, and another search could end elsewhere.", "The crystals have begun to react or mix, and the values include that. These atoms have lost at least half of their shortest bonds to their own crystal, and are bonded to the other: 1 N of Mo₂N (from Mo to Hf)."]}, "run_times": ["structure search with the learned potential PET-MAD and D3 (114 atoms): 205 s on 16 vCPUs (AMD EPYC).", "r²SCAN+rVV10 relaxation of a slab in our DFT code, 3 runs (42 to 114 atoms): 20 to 282 s each on 16 vCPUs (AMD EPYC).", "r²SCAN+rVV10 single point of a slab in our DFT code, 3 runs (42 to 114 atoms): 18 to 234 s each on 16 vCPUs (AMD EPYC)."]}